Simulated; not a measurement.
{"formula": "Ac3CuMn2O9", "space_group": "P-3m1", "property": "relaxed structure and formation energy", "method": {"name": "r²SCAN+U (U = 1.7 eV on Mn)", "program": "dft", "known_error": "On oxides and halides with a U in our tests, it missed measured formation enthalpies by 0.03 eV per atom and volumes by 1% on average."}, "notes": ["A learned potential took the relaxation's first steps, and DFT finished it. No distortion of lower symmetry was looked for, except any that an order of spins or orbitals brings, so the crystal may be unstable against one.", "The values with spin–orbit coupling rest on a further run, with no atom moved and the spins started along c. All the others leave it out.", "The hull is built from a list of measured and predicted phases of these elements, in the same method. Most of those were relaxed by a learned potential and then loosely by DFT, which in a few left the potential's cell as it was.", "The energies of the metals with a U, and of O₂, F₂ and Cl₂, each have a shift that is fitted to measured formation enthalpies.", "The states at the Fermi level are averaged over about 0.1 eV.", "A label such as Ac1 counts that element's sites, in the structure's order.", "The formation energy is relative to fcc Cu, Mn's fitted energy, fcc Ac and O₂'s fitted energy.", "Our list of phases has no other structure of this formula, so none was compared.", "r²SCAN binds monovalent Cu in oxides too weakly against divalent Cu and the metal, by about 0.1 eV for each Cu atom in our test against measurement. So it makes Cu₂O unstable against CuO and Cu, though the real one is stable.", "Actinium has no stable isotope, so this crystal is radioactive.", "r²SCAN+U can choose the wrong magnetic order, or give one to a crystal that really has none."], "caution": "Some of these results are doubtful; see the notes after them.", "values": {"formation_energy_eV_per_atom": -2.827, "energy_above_hull_meV_per_atom": 0, "band_gap_eV": 0.0, "states_at_fermi_level_per_eV_per_atom": 0.07, "unenhanced_sommerfeld_coefficient_mJ_per_K2_per_mol_of_atoms": 0.17, "density_g_per_cm3": 9.03, "volume_Å3_per_atom": 12.25, "magnetic_order": "ferrimagnetic", "kind_of_order_is_decided_in_this_method": true, "net_moment_μB_per_formula_unit": 6.0, "formation_energy_with_spin_orbit_eV_per_atom": -2.821, "band_gap_with_spin_orbit_eV": 0.0, "states_at_fermi_level_with_spin_orbit_per_eV_per_atom": 0.07, "dimensions_of_bonding": 3, "is_polar": false, "nearest_neighbours_Å": {"Mn–O": 1.91, "Cu–O": 2.03, "Ac–O": 2.77}, "neighbours": {"Cu": "6 O at 2.03 Å [CuO₆ octahedron]", "Mn": "6 O (3 at 1.91 and 3 at 1.97 Å) [MnO₆ octahedron]", "Ac1": "12 O (6 at 2.78 and 6 at 2.79 Å) [AcO₁₂ cuboctahedron]", "Ac2": "12 O (3 at 2.77, 6 at 2.79 and 3 at 2.82 Å) [AcO₁₂ cuboctahedron]", "O1": "2 Mn at 1.97 Å (180° apart) and 4 Ac (2 at 2.79 and 2 at 2.82 Å)", "O2": "1 Mn at 1.91 Å, 1 Cu at 2.03 Å (Mn–O–Cu 179°) and 4 Ac (1 at 2.77, 1 at 2.78 and 2 at 2.79 Å)"}, "shortest_distances_of_other_pairs_Å": {"Mn–Ac": 3.37, "Cu–Ac": 3.4, "Ac–Ac": 3.9, "Cu–Mn": 3.94, "Mn–Mn": 3.95}, "lowest_mixture_of_other_formulas": [{"formula": "Ac4CuMn3O12", "space_group": "Im-3m", "share_of_atoms": 0.667, "formation_energy_eV_per_atom": -2.874, "structure_is_from": "Alexandria"}, {"formula": "Ac2CuMnO6", "space_group": "C2/m", "share_of_atoms": 0.333, "formation_energy_eV_per_atom": -2.718, "structure_is_from": "Alexandria"}], "energy_above_that_mixture_meV_per_atom": -4}, "structure": {"cell": {"a": 5.572, "c": 6.832}, "sites": [["Cu", "1a", 0, 0, 0], ["Mn", "2d", "1/3", "2/3", 0.3327], ["Ac", "1b", 0, 0, 0.5], ["Ac", "2d", "1/3", "2/3", 0.8388], ["O", "3f", 0.5, 0, 0.5], ["O", "6i", 0.1713, 0.8287, 0.1729]], "relaxed_in": "r²SCAN+U (U = 1.7 eV on Mn)", "before_relaxation": {"source": "a calculated one from the Alexandria database", "space_group": "P-3m1", "cell": {"a": 5.622, "c": 6.893}, "sites": [["Cu", "1a", 0, 0, 0], ["Mn", "2d", "1/3", "2/3", 0.3333], ["Ac", "1b", 0, 0, 0.5], ["Ac", "2d", "1/3", "2/3", 0.8398], ["O", "3f", 0.5, 0, 0.5], ["O", "6i", 0.1706, 0.8294, 0.1721]]}}, "notes_on_the_results": {"notes": ["Through its 6 O, Cu shares faces with 8 Ac, and corners with 6 Mn. Through its 6 O, Mn shares faces with 8 Ac, and corners with 3 Cu and 3 Mn (Mn–O–Mn 180°). Through its 12 O, Ac1 shares faces with 2 Cu, 6 Mn and 6 Ac, and corners with 12 Ac. Through its 12 O, Ac2 shares faces with 3 Cu, 5 Mn and 6 Ac, and corners with 12 Ac.", "The relaxed crystal is itself among the listed phases, one from Alexandria.", "Occupations of the d shells' natural orbitals, out of 1 for each spin, with U = 1.7 eV on Mn: Mn, majority 0.99 × 3, 0.63 × 2 and minority 0.26 × 2, 0.10 × 3.", "The electrons with a U may settle in several states, and this is the lowest that a search found in this cell.", "Its electrons could fill whole bands, but these overlap the next by at least 0.84 eV.", "The crystal comes out as a metal with its U, which suits insulators: a U favours moments, and an order of charges or orbitals that would open a gap can be missed."]}, "run_times": {"relaxation_and_ground_state": ["The learned potential PET-OMat, first guess at the structure, which DFT may not use (15 atoms): 11 s on 4 vCPUs (Intel Xeon).", "r²SCAN+U single point, 15 runs (15 atoms, spin-polarised): from 14 s (36 k-points, light settings) to 96 s (4×4×4 k-mesh) on 4 vCPUs, summing to 13 min.", "r²SCAN+U single point, 11 runs (spin-polarised): from 22 s (30 atoms, 72 k-points, light settings) to 8.4 min (60 atoms, 96 k-points, light settings) on 16 vCPUs, summing to 16 min.", "r²SCAN+U single point (60 atoms, 288 k-points, spin-polarised): 14 min on 32 vCPUs (Intel Xeon).", "r²SCAN+U search for the lowest filling of the orbitals, 2 runs (15 atoms, 18 k-points, spin-polarised, light settings): 25 to 46 s each on 4 vCPUs.", "r²SCAN+U relaxation, 4 runs (spin-polarised): from 2.1 min (15 atoms, 288 k-points, 7 steps) to 61 min (60 atoms, 80 k-points, 7 steps) on 16 vCPUs (AMD EPYC), summing to 75 min.", "r²SCAN+U single point with band energies, 2 runs (15 atoms, 1,152 k-points, spin-polarised): 54 s (bands at 18 k-points) and 2.0 min (bands at 131 k-points) on 16 vCPUs (AMD EPYC).", "r²SCAN+U single point with density of states (15 atoms, 135 k-points, 1,080-point k-mesh for the density of states, spin-polarised): 30 s on 16 vCPUs (AMD EPYC).", "r²SCAN+U+SOC single point with density of states (15 atoms, 135 k-points, 1,080-point k-mesh for the density of states): 3.1 min on 16 vCPUs (AMD EPYC).", "Together these used 35 vCPU-hours."]}}